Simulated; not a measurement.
{"formula": "Sr2CdBiAs", "space_group": "Cmc2_1", "property": "relaxed structure and formation energy", "method": {"name": "r²SCAN+rVV10", "program": "dft"}, "notes": ["A learned potential took the relaxation's first steps, and DFT finished it. No distortion of lower symmetry was looked for, except any that an order of spins or orbitals brings, so the crystal may be unstable against one.", "The values with spin–orbit coupling rest on a further run, with no atom moved. All the others leave it out.", "The hull is built from a list of measured and predicted phases of these elements, in the same method. Most of those were relaxed by a learned potential and then loosely by DFT, which in a few left the potential's cell as it was.", "Without spin–orbit coupling, which lowers free atoms of Tl, Pb, Bi and Po, the cohesive energy is too high.", "A label such as Sr1 counts that element's sites, in the structure's order.", "Our list of phases has no other structure of this formula, so none was compared.", "Its two gaps alone don't show whether spin–orbit coupling has inverted the bands.", "Without spin–orbit coupling, the gap in r²SCAN+rVV10 of a compound of Pb, Bi or Po can be far wider than the real one, as it is in PbTe and Bi₂Te₃.", "With spin–orbit coupling a gap in r²SCAN+rVV10 is usually too narrow, unless the bands are inverted, so it needn't be nearer the real one than the gap without."], "caution": "Some of these results are doubtful; see the notes after them.", "values": {"formation_energy_eV_per_atom": -1.008, "energy_above_hull_meV_per_atom": 12, "cohesive_energy_eV_per_atom": 3.17, "band_gap_eV": 0.61, "gap_is_direct": true, "least_direct_gap_eV": 0.61, "density_g_per_cm3": 6.09, "volume_Å3_per_atom": 31.16, "magnetic_order": "none", "formation_energy_with_spin_orbit_eV_per_atom": -0.998, "band_gap_with_spin_orbit_eV": 0.28, "least_direct_gap_with_spin_orbit_eV": 0.28, "dimensions_of_bonding": 3, "is_polar": true, "nearest_neighbours_Å": {"Cd–As": 2.79, "Cd–Bi": 2.9, "Sr–As": 3.17}, "neighbours": {"Sr1": "4 As (2 at 3.17 and 2 at 3.21 Å), 1 Bi at 3.28 Å and 2 Cd at 3.34 Å [SrAs₄, all to one side, with angles of 84, 93, 94 and 163°]", "Sr2": "2 As at 3.31 Å, 4 Bi (2 at 3.37, 1 at 3.54 and 1 at 3.85 Å) and 1 Sr at 3.75 Å", "Cd": "2 As at 2.79 and 2.98 Å, 2 Bi at 2.90 Å and 2 Sr at 3.34 Å", "Bi": "2 Cd at 2.90 Å (106° apart) and 5 Sr at 3.28 to 3.85 Å [1 more Sr at 4.14 Å]", "As": "2 Cd at 2.79 and 2.98 Å and 6 Sr (2 at 3.17, 2 at 3.21 and 2 at 3.31 Å)"}, "lowest_mixture_of_other_formulas": [{"formula": "Sr2CdAs2", "space_group": "Cmc2_1", "share_of_atoms": 0.5, "formation_energy_eV_per_atom": -1.153, "structure_is_from": "the Materials Project"}, {"formula": "Sr2CdBi2", "space_group": "Cmc2_1", "share_of_atoms": 0.5, "formation_energy_eV_per_atom": -0.887, "structure_is_by_analogy": true}], "energy_above_that_mixture_meV_per_atom": 12}, "structure": {"cell": {"a": 4.638, "b": 18.202, "c": 7.381}, "sites": [["Sr", "4a", 0, 0.0215, 0], ["Sr", "4a", 0, 0.1891, 0.2953], ["Cd", "4a", 0, 0.4051, 0.1536], ["Bi", "4a", 0, 0.1769, 0.7741], ["As", "4a", 0, 0.4404, 0.7856]], "relaxed_in": "r²SCAN+rVV10", "before_relaxation": {"source": "a calculated one, made by putting other elements into a structure from the Materials Project or the Crystallography Open Database and relaxing it with the learned potential PET-OMat", "space_group": "Cmc2_1", "cell": {"a": 4.718, "b": 18.379, "c": 7.471}, "sites": [["Sr", "4a", 0, 0.0207, 0], ["Sr", "4a", 0, 0.1893, 0.2989], ["Cd", "4a", 0, 0.4057, 0.1554], ["Bi", "4a", 0, 0.1769, 0.7753], ["As", "4a", 0, 0.4395, 0.7855]]}}, "notes_on_the_results": {"notes": ["With a gap as narrow as this crystal's, r²SCAN+rVV10 can put the wrong valley lowest, as it does in Ge.", "Through its 4 As, Sr1 shares edges with 6 Sr, and corners with 8 Sr (Sr–As–Sr 132 to 146°). Through its 2 As, Sr2 shares edges with 2 Sr, and corners with 6 Sr (Sr–As–Sr 89 to 146°). That count leaves out Cd and Bi.", "The formation energy is relative to fcc Sr (ferromagnetic in r²SCAN+rVV10, unlike the real metal; the moments lower that metal by about 8 meV per Sr atom), hcp Cd, rhombohedral Bi and grey As.", "No moments survive from a start with parallel spins.", "The band gap is direct, at Γ."], "on_the_method": {"known_error": "On compounds with a large volume per atom in our tests, it missed measured formation enthalpies by 0.06 eV per atom and volumes by 1.7% on average. Its competing phases and elements may have used any of our builds. Put on one zero, their energies agreed within 0.13 meV per atom in nine of ten, but about one magnetic run in fifty ended in another state."}}, "run_times": {"relaxation_and_ground_state": ["The learned potential PET-MAD, first guess at the structure, which DFT may not use (10 atoms): 9 s on 4 vCPUs (AMD EPYC).", "r²SCAN+rVV10 single point, 4 runs (10 atoms): from 13 s (48 k-points) to 46 s (160 k-points) on 4 vCPUs (Intel Xeon), summing to 1.7 min.", "r²SCAN+rVV10 relaxation (10 atoms, 60 k-points, 6 steps): 7 s on 16 vCPUs (AMD EPYC).", "r²SCAN+rVV10 single point with band energies (10 atoms, 120 k-points, bands at 102 k-points): 20 s on 16 vCPUs (Intel Xeon).", "r²SCAN+rVV10 single point with band energies (10 atoms, 120 k-points, bands at 4 k-points): 20 s on 4 vCPUs (Intel Xeon).", "r²SCAN+rVV10+SOC single point with band energies, 2 runs (10 atoms, 48 k-points): 12 s (bands at 10 k-points) and 23 s (with a search for the band edges over many further k-points) on 16 vCPUs.", "Together these used 25 vCPU-minutes."]}}